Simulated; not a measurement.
{"material": "amorphous SiO₂/largely crystalline HfO₂ with an oxide layer of 75% Ba and 25% Sc", "family": "dipole layers between amorphous silica and largely crystalline hafnia", "design": {"dopant": "Ba", "codopant": "Sc", "share": 25}, "added_cations_1e14_per_cm2": {"Ba": 5.44, "Sc": 1.81}, "method": "Learned potentials made this structure. NEP89 quenched the two films, and PET-MAD relaxed them, and then, with every mass set to 25 u, melted the middle of the stack at 5000 K, held it at 3200 K for 4.5 ps, cooled it to 1400 K in 9 ps and then to 100 K, and relaxed it. r²SCAN at 500 eV (PAW, Γ point, dipole correction) then relaxed it for up to 12 steps, towards 0.12 eV/Å. Atoms tagged 0 stayed where the potentials put them, and those tagged 2 moved as one body. The undoped stacks' and crystalline oxides' values were calculated beforehand in the DFT code, with the same PAW files. A threshold shift is the vacuum step of a blank, which is the same stack with a layer of HfO₂, less this stack's.", "check_against_measurements": "This method missed its check: for six elements, differences between mean shifts were 0.32 V off, where 0.25 was allowed and predicting no change gives 0.44. That supports a large change's direction, and not its size. The other quantities are unchecked. No measured shift was compared for Ba. Measured with Sc alone, in other stacks: −0.05 V for a whole film of its oxide, with fixed charge taken out (Adachi et al., ECS Transactions 11(4), 157, 2007).", "limits": "There is no silicon channel, gate metal or fixed charge, and the layer was put at the interface by hand. The potentials have no explicit long-range electrostatics. PET-MAD's energies favour large dipoles more than r²SCAN's do, so it probably exaggerates differences between layers. The slab's free faces can set its gap. The melt's height is fixed by an assumed volume for each oxide, which the added thickness mostly repeats.", "note": "This is one small glass. Its step scatters from glass to glass by 0.6 to 1.2 V, depending on the layer, so only the mean of many is a prediction. A state's shares are as the DFT code divides it among the atoms, and another division would give other shares.", "zero_of_the_shifts": "The blank only adds HfO₂ to HfO₂, which should shift nothing, yet its vacuum step lies 0.26 ± 0.05 V from that of the stack with no layer, for an unknown cause. So the zero of these shifts is unsure by about that much, and those from the blank were mostly more negative than the measured ones.", "threshold_shift_of_all_cells_V": {"mean": -1.13, "standard_error": 0.088, "cells": 126, "mean_from_the_stack_with_no_layer": -0.873}, "r2SCAN": {"vacuum_step_hafnia_less_silica_eV": -0.629, "slab_gap_eV": 4.302, "highest_filled_state_shares": {"O": 0.94, "Si": 0.0, "Hf": 0.03, "Ba": 0.02, "Sc": 0.0}, "lowest_empty_state_shares": {"O": 0.39, "Si": 0.0, "Hf": 0.59, "Ba": 0.01, "Sc": 0.01}, "threshold_shift_V": -0.865, "largest_force_left_eV_per_angstrom": 0.108, "dopants": {"Ba": {"effective_coordination_number": 6.02, "oxygen_bond_angstrom": 2.697, "share_of_its_oxygens_on_Si": 0.67, "share_of_its_oxygens_on_Hf": 0.48}, "Sc": {"effective_coordination_number": 5.84, "oxygen_bond_angstrom": 2.14, "share_of_its_oxygens_on_Si": 0.31, "share_of_its_oxygens_on_Hf": 0.92}}, "Si_O_Si_bridges": 40, "oxygens_on_one_Si": 16, "O_O_bonds": 0}, "HSE06_on_that_structure": {"vacuum_step_hafnia_less_silica_eV": -0.752, "slab_gap_eV": 5.324}, "structure_from_the_learned_potentials": {"cell_angstrom": [10.5, 10.5, 29.0], "elements": "O Si Si O O Si Si O O Si O O Si O O O O O Si O O O O O O O O O Si O O Si O O O Si Si O O O Si O O O Si O O Si O O Si Si Si O Si O O O O Si O O Si Si Si O Si Si O O O O Hf Hf O Hf Hf O O O Hf Hf O O O O O O O O O O Hf O O O Hf Hf Hf O O O O O O Hf O Hf O O O O O O O O O Hf Hf Hf O O O Hf O O O Hf O O Hf Hf Hf O O Hf O O Hf O O Hf O Hf Ba Ba Ba O O Ba Sc Sc Ba O O O Ba O O O O", "tags": "10001011111010010011000010101010111011110000100001011100011010100010011012111211221212221212222112122111222112121122222121111112121121222211112211111111111111111", "positions_angstrom": [[0.111, 0.082, 9.84], [2.773, 7.508, 5.94], [5.548, 6.995, 6.744], [3.584, 1.217, 7.685], [2.62, 0.859, 10.238], [3.217, 6.475, 8.451], [3.344, 4.055, 13.546], [1.724, 3.931, 13.232], [4.835, 10.197, 9.437], [8.332, 8.936, 13.812], [7.669, 2.629, 8.99], [2.497, 7.604, 7.54], [2.76, 1.926, 18.084], [8.548, 8.969, 5.782], [0.393, 4.509, 6.519], [8.465, 6.734, 10.42], [6.854, 7.806, 7.256], [10.115, 5.268, 8.882], [3.927, 1.024, 9.252], [5.84, 6.482, 11.537], [9.142, 8.653, 8.353], [6.147, 5.694, 5.983], [2.276, 0.732, 5.553], [8.913, 0.657, 7.32], [3.389, 4.895, 14.967], [10.33, 0.14, 5.175], [1.215, 10.138, 12.282], [8.212, 4.478, 7.226], [1.159, 0.613, 11.015], [4.796, 1.503, 5.403], [0.688, 2.094, 11.563], [2.027, 4.667, 6.473], [3.346, 6.525, 10.098], [6.566, 8.522, 10.286], [4.895, 2.258, 9.711], [0.05, 9.358, 8.773], [6.096, 3.294, 9.294], [5.906, 0.184, 11.821], [7.644, 7.967, 12.672], [6.505, 4.048, 10.62], [6.69, 4.342, 6.683], [7.545, 0.778, 5.059], [4.416, 7.71, 5.788], [2.776, 3.269, 6.063], [6.17, 10.069, 10.377], [5.593, 3.934, 7.826], [2.401, 5.958, 5.505], [9.656, 5.201, 7.335], [9.346, 6.672, 6.724], [9.575, 3.351, 13.202], [8.824, 0.057, 5.788], [4.154, 6.488, 11.555], [10.135, 6.621, 10.079], [0.491, 7.946, 9.591], [1.202, 10.078, 5.88], [2.55, 5.073, 7.961], [4.798, 6.534, 8.105], [0.245, 5.966, 11.37], [3.858, 5.075, 12.351], [6.364, 1.635, 5.816], [4.19, 2.699, 13.545], [6.475, 1.238, 7.398], [0.556, 2.777, 13.131], [3.366, 1.736, 6.17], [7.773, 1.135, 8.382], [0.888, 9.844, 7.471], [7.166, 7.38, 11.208], [8.456, 7.984, 7.048], [6.737, 3.186, 5.571], [9.799, 8.361, 14.301], [7.507, 0.217, 9.653], [1.851, 8.677, 5.287], [4.486, 3.599, 19.786], [4.562, 2.078, 23.515], [8.292, 1.778, 18.156], [8.21, 3.078, 19.673], [1.087, 8.563, 19.827], [2.811, 0.93, 23.939], [3.569, 0.67, 17.528], [9.855, 10.461, 16.266], [2.809, 9.996, 22.412], [6.314, 9.994, 22.41], [3.004, 1.952, 19.736], [4.562, 3.331, 21.933], [7.476, 8.751, 15.2], [6.314, 8.621, 23.88], [9.812, 8.62, 23.891], [8.073, 8.583, 21.928], [1.151, 1.986, 17.996], [2.81, 6.182, 23.94], [1.816, 9.449, 15.12], [4.562, 0.607, 22.124], [9.809, 4.74, 22.416], [8.061, 5.859, 22.12], [6.313, 0.929, 23.938], [4.489, 5.626, 18.915], [7.994, 8.509, 19.746], [4.561, 7.329, 23.512], [3.614, 5.339, 16.973], [1.054, 8.583, 21.928], [8.064, 3.333, 21.931], [9.811, 9.865, 20.227], [8.39, 9.622, 18.129], [6.341, 9.856, 20.293], [1.061, 0.61, 22.123], [2.808, 4.742, 22.418], [4.56, 5.856, 22.125], [1.017, 3.422, 19.768], [6.417, 4.388, 20.167], [6.313, 3.371, 23.886], [2.924, 9.665, 20.377], [8.064, 0.61, 22.12], [1.149, 9.579, 18.123], [6.345, 7.194, 19.937], [1.06, 3.332, 21.936], [2.807, 8.622, 23.88], [6.312, 6.181, 23.939], [8.064, 2.077, 23.514], [6.312, 4.743, 22.415], [6.56, 5.783, 18.449], [4.563, 8.581, 21.928], [9.891, 7.352, 19.663], [4.527, 8.962, 18.426], [0.17, 10.374, 14.46], [10.256, 6.853, 16.681], [9.983, 2.027, 19.939], [9.79, 4.517, 20.251], [8.063, 7.329, 23.511], [7.923, 7.184, 17.958], [9.807, 3.369, 23.89], [9.937, 0.571, 18.391], [3.007, 9.2, 16.757], [1.058, 7.33, 23.513], [2.724, 4.416, 20.408], [9.808, 6.177, 23.94], [9.812, 9.991, 22.414], [9.811, 0.926, 23.941], [1.059, 5.857, 22.125], [4.297, 7.737, 19.94], [5.578, 5.574, 16.661], [4.526, 9.499, 15.532], [9.872, 5.848, 18.312], [2.811, 3.372, 23.891], [1.061, 2.076, 23.518], [6.42, 0.346, 16.947], [1.227, 6.746, 13.675], [9.195, 3.813, 10.792], [3.096, 7.189, 16.598], [2.445, 7.159, 19.671], [3.621, 10.45, 13.274], [4.55, 0.308, 19.682], [9.098, 8.423, 16.528], [5.386, 7.257, 14.631], [3.681, 7.664, 12.547], [5.624, 1.98, 19.287], [0.965, 1.667, 14.215], [6.552, 2.456, 12.678], [1.026, 4.761, 18.256], [8.205, 4.561, 18.237], [3.529, 3.349, 17.727], [8.714, 10.463, 13.471]]}, "structure_after_r2SCAN": {"cell_angstrom": [10.5, 10.5, 29.0], "elements": "O Si Si O O Si Si O O Si O O Si O O O O O Si O O O O O O O O O Si O O Si O O O Si Si O O O Si O O O Si O O Si O O Si Si Si O Si O O O O Si O O Si Si Si O Si Si O O O O Hf Hf O Hf Hf O O O Hf Hf O O O O O O O O O O Hf O O O Hf Hf Hf O O O O O O Hf O Hf O O O O O O O O O Hf Hf Hf O O O Hf O O O Hf O O Hf Hf Hf O O Hf O O Hf O O Hf O Hf Ba Ba Ba O O Ba Sc Sc Ba O O O Ba O O O O", "tags": "10001011111010010011000010101010111011110000100001011100011010100010011012111211221212221212222112122111222112121122222121111112121121222211112211111111111111111", "positions_angstrom": [[0.076, 0.11, 9.776], [2.773, 7.508, 5.94], [5.548, 6.995, 6.744], [3.584, 1.217, 7.685], [2.618, 0.858, 10.19], [3.217, 6.475, 8.451], [3.432, 3.732, 13.258], [1.796, 3.672, 13.054], [4.816, 10.158, 9.388], [8.381, 8.735, 13.548], [7.692, 2.623, 8.981], [2.497, 7.604, 7.54], [2.967, 1.42, 17.664], [8.548, 8.969, 5.782], [0.393, 4.509, 6.519], [8.454, 6.655, 10.25], [6.854, 7.806, 7.256], [10.115, 5.268, 8.882], [3.941, 1.012, 9.235], [5.803, 6.375, 11.322], [9.142, 8.653, 8.353], [6.147, 5.694, 5.983], [2.276, 0.732, 5.553], [8.913, 0.657, 7.32], [3.536, 4.503, 14.694], [10.33, 0.14, 5.175], [1.225, 10.031, 12.114], [8.212, 4.478, 7.226], [1.153, 0.586, 10.923], [4.796, 1.503, 5.403], [0.594, 2.0, 11.498], [2.027, 4.667, 6.473], [3.278, 6.5, 10.069], [6.545, 8.401, 10.029], [4.932, 2.216, 9.703], [0.05, 9.358, 8.773], [6.115, 3.278, 9.304], [5.972, -0.079, 11.756], [7.596, 7.842, 12.43], [6.546, 3.96, 10.663], [6.69, 4.342, 6.683], [7.545, 0.778, 5.059], [4.416, 7.71, 5.788], [2.776, 3.269, 6.063], [6.18, 9.939, 10.262], [5.593, 3.934, 7.826], [2.401, 5.958, 5.505], [9.656, 5.201, 7.335], [9.346, 6.672, 6.724], [9.615, 3.263, 13.224], [8.824, 0.057, 5.788], [4.14, 6.29, 11.457], [10.144, 6.602, 10.046], [0.494, 7.945, 9.58], [1.202, 10.078, 5.88], [2.55, 5.073, 7.961], [4.798, 6.534, 8.105], [0.208, 5.952, 11.357], [3.894, 4.797, 12.08], [6.364, 1.635, 5.816], [4.271, 2.378, 13.202], [6.475, 1.238, 7.398], [0.556, 2.609, 13.088], [3.366, 1.736, 6.17], [7.773, 1.135, 8.382], [0.888, 9.844, 7.471], [7.12, 7.265, 10.981], [8.456, 7.984, 7.048], [6.737, 3.186, 5.571], [9.854, 8.109, 13.918], [7.5, 0.186, 9.623], [1.851, 8.677, 5.287], [4.708, 3.054, 19.341], [4.779, 1.502, 23.046], [8.495, 1.28, 17.748], [8.439, 2.587, 19.227], [1.301, 8.016, 19.367], [3.028, 0.353, 23.471], [3.782, 0.168, 17.12], [10.004, 10.031, 15.949], [3.026, 9.419, 21.943], [6.532, 9.417, 21.942], [3.207, 1.416, 19.309], [4.779, 2.754, 21.465], [7.594, 8.449, 14.949], [6.531, 8.045, 23.412], [10.029, 8.044, 23.423], [8.29, 8.006, 21.46], [1.361, 1.493, 17.567], [3.027, 5.606, 23.472], [1.911, 9.082, 14.786], [4.779, 0.03, 21.656], [10.026, 4.164, 21.948], [8.278, 5.282, 21.652], [6.53, 0.352, 23.47], [4.706, 5.115, 18.538], [8.184, 7.959, 19.297], [4.778, 6.752, 23.043], [3.698, 4.888, 16.679], [1.271, 8.006, 21.46], [8.281, 2.756, 21.463], [10.029, 9.308, 19.789], [8.556, 9.131, 17.738], [6.543, 9.303, 19.835], [1.278, 0.033, 21.654], [3.026, 4.165, 21.95], [4.778, 5.279, 21.657], [1.235, 2.92, 19.293], [6.648, 3.84, 19.699], [6.53, 2.794, 23.418], [3.141, 9.1, 19.908], [8.281, 0.033, 21.651], [1.344, 9.078, 17.692], [6.558, 6.652, 19.479], [1.278, 2.755, 21.467], [3.025, 8.045, 23.411], [6.529, 5.604, 23.47], [8.281, 1.5, 23.045], [6.529, 4.166, 21.947], [6.768, 5.248, 17.995], [4.78, 8.004, 21.46], [10.11, 6.817, 19.135], [4.746, 8.433, 17.97], [0.298, 10.07, 14.137], [10.437, 6.376, 16.159], [10.206, 1.52, 19.522], [10.017, 4.009, 19.758], [8.28, 6.752, 23.043], [8.122, 6.663, 17.478], [10.024, 2.792, 23.421], [10.13, 0.063, 18.01], [3.166, 8.746, 16.365], [1.275, 6.753, 23.044], [2.931, 3.882, 19.937], [10.026, 5.6, 23.472], [10.029, 9.414, 21.945], [10.029, 0.349, 23.472], [1.276, 5.281, 21.656], [4.508, 7.193, 19.474], [5.707, 5.05, 16.287], [4.666, 9.076, 15.137], [10.074, 5.329, 17.785], [3.029, 2.795, 23.422], [1.278, 1.499, 23.049], [6.628, -0.052, 16.512], [1.33, 6.387, 13.747], [9.203, 3.843, 10.838], [3.224, 6.744, 16.192], [2.651, 6.622, 19.12], [3.695, 10.07, 12.986], [4.762, -0.242, 19.234], [9.264, 7.989, 16.142], [5.57, 6.834, 14.391], [3.694, 7.366, 12.549], [5.815, 1.439, 18.825], [0.934, 1.45, 14.12], [6.72, 2.118, 12.633], [1.271, 4.293, 17.746], [8.422, 4.042, 17.749], [3.728, 2.844, 17.32], [8.737, 10.28, 13.274]]}, "run_times": ["melt and quench of 2 cells with the learned potential PET-MAD, 64 runs (161 atoms): 2,143 to 4,355 s each on 4 vCPUs (AMD EPYC, Intel Xeon).", "r²SCAN relaxation, 127 runs (161 atoms): 105 to 1,159 s each on 16 vCPUs (AMD EPYC, Intel Xeon).", "HSE06 single point, 4 runs (161 atoms): 403 to 1,160 s each on 16 vCPUs (AMD EPYC, Intel Xeon)."]}